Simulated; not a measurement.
{"formula": "Rb2Li14Pb3O14", "space_group": "Immm", "property": "orbital make-up of the electronic states", "method": {"name": "r²SCAN, with Löwdin's projections of the states", "program": "our DFT code", "known_error": "In our tests on 61 crystals, our DFT code and VASP agreed within 0.05 eV on a centre and 1 point on a share nine times in ten, but another choice of orbitals often changes a share by 10 to 60% of itself, and typically moves a centre by 0.1 eV, or by 0.3 for an early metal's d and 0.7 for a metal's p."}, "notes": ["Our DFT code projects the states on free atoms' orbitals, made orthogonal by Löwdin's method, and our own script averages over energy, so counts and shares are approximate.", "A shell's centre is the mean energy of the middle 80% of its filled states, over all its element's atoms, and its marks are the means around their 10% and 90% points. Its count includes its share of the bonds, so a formally empty shell has one too.", "What a shell has below the lowest energy that is counted, as in the 2s bands of N, O and F, is left out, so its count can be short.", "Energies are from the valence-band top, and states are counted down to −12 eV, or −17 for Rb 4p and Pb 6s. A shell may have gaps between its marks, so its centre is a mean and needn't be a level. Weight in a distant band can pull a mark far out, and the centre too.", "The shares of the highest filled and the lowest empty state are means over any states that are degenerate with them. Those within 0.3 eV can differ, since a flatter band nearby can outweigh that state.", "The rest of the states lies in shells that aren't named, such as most elements' outer s, or in no orbital, as between the atoms. At the lowest empty state it is so large that the named shells are a poor description. Most metals' empty p shells aren't projected on, so their neighbours' counts and shares take in part of that weight.", "These states are calculated without spin–orbit coupling, which would split Pb 6p and Rb 4p.", "The remaining notes are on the crystal's structure and ground state.", "The gap in r²SCAN is typically 20 to 30% too narrow, by our tests."], "structure": {"cell": {"a": 7.27, "b": 7.958, "c": 12.837}, "sites": [["Rb", "4e", 0.2671, 0, 0], ["Li", "4g", 0, 0.3421, 0], ["Li", "8l", 0, 0.3547, 0.2688], ["Li", "16o", 0.2273, 0.344, 0.1345], ["Pb", "2c", 0.5, 0.5, 0], ["Pb", "4i", 0, 0, 0.228], ["O", "4f", 0.2048, 0.5, 0], ["O", "8l", 0, 0.187, 0.3728], ["O", "8l", 0, 0.2184, 0.1289], ["O", "8m", 0.2915, 0, 0.2497]], "relaxed_in": "r²SCAN", "starting_structure": "a calculated one from the Materials Project"}, "values": {"filled_shells": {"Rb 4p": {"electrons_per_atom": 5.9, "centre_eV": -9.85, "lower_mark_eV": -10.3, "upper_mark_eV": -9.6}, "Pb 6s": {"electrons_per_atom": 1.0, "centre_eV": -6.37, "lower_mark_eV": -8.2, "upper_mark_eV": -6.1}, "Pb 6p": {"electrons_per_atom": 1.0, "centre_eV": -2.79, "lower_mark_eV": -3.4, "upper_mark_eV": -1.9}, "O 2p": {"electrons_per_atom": 5.2, "centre_eV": -1.23, "lower_mark_eV": -3.2, "upper_mark_eV": -0.3}}, "shares_within_0.3_eV_of_the_valence_band_top_percent": {"O 2p": 97, "the rest": 3}, "shares_within_0.3_eV_of_the_conduction_band_bottom_percent": {"O 2p": 40, "Pb 6s": 23, "the rest": 36}, "shares_of_the_highest_filled_state_percent": {"O 2p": 96, "the rest": 4}, "shares_of_the_lowest_empty_state_percent": {"O 2p": 36, "Pb 6s": 21, "the rest": 43}}, "ground_state": {"method": "r²SCAN", "program": "our DFT code", "energy_above_hull_meV_per_atom": 0, "magnetic_order": "none"}, "notes_on_the_results": {"notes": ["The highest energy at which Rb 4p holds most of the states is −9.45 eV, and the next band begins 2.70 eV above that."]}, "run_times": {"this_property": ["Our DFT code, r²SCAN single point with density of states (33 atoms, 4×4×4 k-mesh, 9×9×9 k-mesh for the density of states): 52 s on 16 vCPUs (AMD EPYC)."]}}